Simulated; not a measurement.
{"formula": "CsLiLa2S4", "space_group": "Cmcm", "property": "relaxed structure and formation energy", "method": {"name": "r²SCAN+rVV10", "program": "dft"}, "notes": ["A learned potential took the relaxation's first steps, and DFT finished it. No distortion of lower symmetry was looked for, except any that an order of spins or orbitals brings, so the crystal may be unstable against one.", "The hull is built from a list of measured and predicted phases of these elements, in the same method. Most of those were relaxed by a learned potential and then loosely by DFT, which in a few left the potential's cell as it was.", "A label such as S1 counts that element's sites, in the structure's order.", "Our list of phases has no other structure of this formula, so none was compared.", "The gap in r²SCAN+rVV10 is typically 20 to 30% too narrow, by our tests."], "structure": {"cell": {"a": 4.265, "b": 14.385, "c": 14.502}, "sites": [["Cs", "4c", 0, 0.1047, 0.25], ["Li", "4c", 0, 0.8288, 0.25], ["La", "8f", 0, 0.3662, 0.0589], ["S", "4a", 0, 0, 0], ["S", "4c", 0, 0.4119, 0.25], ["S", "8f", 0, 0.2572, 0.6067]], "relaxed_in": "r²SCAN+rVV10", "before_relaxation": {"source": "a calculated one from the Alexandria database", "space_group": "Cmcm", "cell": {"a": 4.295, "b": 14.503, "c": 14.586}, "sites": [["Cs", "4c", 0, 0.1043, 0.25], ["Li", "4c", 0, 0.8288, 0.25], ["La", "8f", 0, 0.3662, 0.0588], ["S", "4a", 0, 0, 0], ["S", "4c", 0, 0.4107, 0.25], ["S", "8f", 0, 0.2554, 0.6051]]}}, "values": {"formation_energy_eV_per_atom": -2.181, "energy_above_hull_meV_per_atom": 0, "cohesive_energy_eV_per_atom": 5.08, "band_gap_eV": 2.3, "gap_is_direct": false, "least_direct_gap_eV": 2.35, "density_g_per_cm3": 4.07, "volume_Å3_per_atom": 27.81, "magnetic_order": "none", "dimensions_of_bonding": 3, "is_polar": false, "nearest_neighbours_Å": {"Li–S": 2.42, "La–S": 2.85, "Cs–S": 3.5}, "neighbours": {"Cs": "8 S (2 at 3.50, 4 at 3.58 and 2 at 3.93 Å) and 3 Li (2 at 3.87 and 1 at 3.97 Å) [1 more S at 4.42 Å]", "Li": "4 S (2 at 2.42 and 2 at 2.44 Å) [LiS₄ tetrahedron, angles 104 to 121°]", "La": "6 S at 2.85 to 3.00 Å [LaS₆ octahedron, angles 82 to 97°]", "S1": "4 La at 3.00 Å and 2 Cs at 3.93 Å", "S2": "2 Li at 2.44 Å (121° apart), 2 La at 2.85 Å and 2 Cs at 3.50 Å", "S3": "1 Li at 2.42 Å, 3 La (2 at 2.86 and 1 at 2.87 Å) and 2 Cs at 3.58 Å"}, "shortest_distances_of_other_pairs_Å": {"Li–La": 3.54}, "lowest_mixture_of_other_formulas": [{"formula": "LiLaS2", "space_group": "P2_1/c", "share_of_atoms": 0.5, "formation_energy_eV_per_atom": -2.155, "structure_is_from": "Alexandria"}, {"formula": "CsLaS2", "space_group": "P6_3/mmc", "share_of_atoms": 0.5, "formation_energy_eV_per_atom": -2.196, "structure_is_by_analogy": true}], "energy_above_that_mixture_meV_per_atom": -5}, "notes_on_the_results": {"notes": ["Through its 4 S, Li shares edges with 4 La, and corners with 2 Li (Li–S–Li 121°) and 2 La. Through its 6 S, La shares edges with 2 Li and 5 La, and corners with 1 Li and 3 La (La–S–La 153 to 180°). That count leaves out Cs.", "The formation energy is relative to bcc Cs, bcc Li, double hcp La and orthorhombic S₈.", "The relaxed crystal is itself among the listed phases, one from Alexandria.", "No moments survive from a start with parallel spins.", "The band gap is indirect, from a point near k = (0, 1, 0.39) to the zone-boundary point k = (0, 1, 0). At their nearest, the two edges' k-points lie 0.17 Å⁻¹ apart. The least direct gap lies at a point near k = (0, 1, 0.22). Here k is in the reciprocal axes of the conventional cell."], "on_the_method": {"known_error": "On compounds with a large volume per atom in our tests, it missed measured formation enthalpies by 0.06 eV per atom and volumes by 1.7% on average. Its competing phases and elements may have used any of our builds. Put on one zero, their energies agreed within 0.13 meV per atom in nine of ten, but about one magnetic run in fifty ended in another state."}}, "run_times": {"relaxation_and_ground_state": ["The learned potential PET-MAD, first guess at the structure, which DFT may not use (16 atoms): 11 s on 4 vCPUs (AMD EPYC).", "r²SCAN+rVV10 single point (16 atoms, 24 k-points, spin-polarised): 36 s on 4 vCPUs (Intel Xeon).", "r²SCAN+rVV10 single point (16 atoms, 96 k-points): 15 s on 16 vCPUs (Intel Xeon).", "r²SCAN+rVV10 relaxation (16 atoms, 24 k-points, 6 steps): 12 s on 16 vCPUs (Intel Xeon).", "r²SCAN+rVV10 single point with band energies, 2 runs (16 atoms, 24 k-points): 10 s (bands at 20 k-points) and 24 s (bands at 60 k-points) on 16 vCPUs (Intel Xeon).", "r²SCAN+rVV10 single point with band energies (16 atoms, 24 k-points, bands at 9 k-points): 31 s on 4 vCPUs (Intel Xeon).", "Together these used 21 vCPU-minutes."]}}